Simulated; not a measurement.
{"step": "MoO2(HBr)NBr* → MoO2NBr* + HBr*", "face": "β-Mo₂N(001)", "about": "Part of a network of reactions for the thermal atomic layer deposition of Mo2N on itself. The slab was cut from the crystal at rev-vdW-DF2's lattice (a = 4.244, c = 7.987 Å), and is 10.3 Å thick, with its lowest 67% of atoms held and Mo and N outermost. In rev-vdW-DF2 it had the lowest surface energy of 12 endings with the film's own formula, of 8 low-index faces that aren't polar, each in its smallest cell. In rev-vdW-DF2's tests of this slab with Cl, CO and an adatom, a finer k-mesh than the energies' moved an energy of adsorption by up to 0.03 eV (1.3%), a wider cell (where the site was the same) by 0.01 eV (0.4%), and more held layers by 0.01 eV (0.6%), where the percentages are of those energies' mean size. In rev-vdW-DF2 3.5% of the bulk crystal's phonon modes are imaginary, down to 125i cm⁻¹, so it may distort, though this slab didn't. By that functional's static energies this ending would take up more N wherever the film is stable, so a lone fragment here binds to a face that would probably be partly covered. Vibrations are taken on a rigid slab, so by the reduced mass the stretch of a bond to one of its N, other than H's, can be a quarter or more too low. The film is taken to be this form of the crystal, though it may grow in another, or be amorphous.", "method": "Plane-wave PAW DFT in our DFT code. rev-vdW-DF2 made the structures and vibrations, from starts that learned potentials proposed, and r²SCAN+rVV10, optB88-vdW and RPBE are single points on those structures. optB88-vdW is close kin to rev-vdW-DF2, so their agreement shows little, and RPBE has no dispersion, so it binds large fragments too weakly. A star marks what is adsorbed. Each fragment is alone in its cell on a clean face, where a film that grows is crowded and rough. Energies are electronic, with no zero-point energy unless they say so. The slab is Mo72N36, with its lowest 72 atoms held, in a cell of 1.08 nm² by 27.5 Å, with a dipole correction. Its k-mesh is 2×2 shifted for structures and 3×3 shifted for energies, which are extrapolated from a Gaussian smearing of 0.2 eV. Each energy had a search for lower electronic states. rev-vdW-DF2's also tested for a magnet, and the other methods have spin only where it found one. Reactants and products are each at their lowest found, and apart, from runs that aren't among those timed here.", "search": "The learned potential PET-MAD began 36 scans and 80 guesses with the bonds half made, and refined the lowest.", "known_errors": ["Against 9 binding energies of H, O and small molecules on Ru, Rh and Ir, derived from measurements, the mean absolute error was 0.33 eV (29% of the mean size) in rev-vdW-DF2, 0.49 (43%) in r²SCAN+rVV10, 0.33 (29%) in optB88-vdW and 0.29 (25%) in RPBE. In rev-vdW-DF2, all of them were too strong. RPBE's error is mostly that of NH₃ and two alkanes, which it binds too weakly or not at all. In rev-vdW-DF2, 7 differences between them of over 0.2 eV (0.61 on average) were 25% off, and 100% had the right sign. So rev-vdW-DF2 missed our pass mark (0.2 eV and 25%, with differences under 50% off and 85% right in sign). Trends between faces are barely tested. No measured case had a halogen, a precursor or a large ligand, or was on Mo or a compound.", "In all 26 whole reactions that were checked against tabulated enthalpies (of metal halides, carbonyls and RuO₄), all four methods put the way from the gaseous precursor to the film too far uphill, by a mean 1.6 to 1.9 eV a molecule (47% to 57% of the mean size). Their spread doesn't show this error, and how it's shared among the steps is unknown.", "A random 162 steps were searched again on PET-MAD alone, about three times as hard and from another seed. In rev-vdW-DF2 its top was over 0.1 eV lower (about 14% of a typical barrier) in 24, and that much higher in 11. Only 10 of the lower ones were converged saddles that lead to the products, and those were at most 0.5 eV lower.", "As a test of the program alone, VASP made r²SCAN+rVV10 single points on the same structures for 1099 steps of smaller fragments without spin. Its barriers differed from our DFT code's by a mean 0.004 eV (0.6% of their mean size), and by at most 0.03."], "outcome": "Its barrier is unknown, which doesn't show that the step is slow. The search with the potential found no path from these reactants to these products.", "reaction_energy_eV": {"rev-vdW-DF2": -0.28, "r²SCAN+rVV10": -0.29, "optB88-vdW": -0.25, "RPBE": -0.06, "range": "0.23 eV, 105% of their mean size (0.04 eV without RPBE)", "signs": "agree"}, "run_times": ["a search for a fragment's poses with the learned potential PET-MAD (115 atoms): 1,364 s on 16 vCPUs (AMD EPYC).", "a search for a step's saddles with the learned potential PET-MAD (115 atoms): 1,641 s on 16 vCPUs (Intel Xeon)."]}